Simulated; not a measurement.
{"formula": "K2Mo2O7", "space_group": "C2/m", "property": "band gap", "method": {"name": "HSE06, without phonons or spin–orbit coupling, but for the values that name the coupling", "program": "dft"}, "notes": ["HSE06's band edges were sought on its k-mesh, at points where the ground state's bands lie at or near their edges, and where its own levels pointed to a narrower gap. So a place that symmetry doesn't fix is usually taken from those bands, and is only rough.", "Coordinates of k are in the reciprocal axes of the conventional cell."], "caution": "The crystal's structure or ground state is in some doubt; see the notes after the results.", "structure": {"cell": {"a": 7.951, "b": 10.371, "c": 5.496, "beta": 101.41}, "sites": [["K", "4g", 0, 0.3056, 0], ["Mo", "4i", 0.2187, 0, 0.4158], ["O", "2c", 0, 0, 0.5], ["O", "4i", 0.374, 0, 0.6866], ["O", "8j", 0.2382, 0.137, 0.2416]], "relaxed_in": "r²SCAN", "starting_structure": "a calculated one from the Alexandria database"}, "values": {"band_gap_eV": 5.52, "gap_type": "indirect", "valence_top_at": "zone-boundary point k = (0, 0, 0.5)", "conduction_bottom_at": "near k = (0.47, 0, −0.01)", "least_direct_gap_eV": 5.55, "least_direct_gap_at": "Γ", "band_gap_with_spin_orbit_eV": 5.5}, "ground_state": {"method": "r²SCAN", "program": "dft", "energy_above_hull_meV_per_atom": 32, "band_gap_eV": 4.42, "magnetic_order": "none"}, "notes_on_the_results": {"notes": ["The gap with spin–orbit coupling is HSE06's, less the 0.02 eV that the coupling takes from the gap in r²SCAN on this structure.", "The remaining notes are on the crystal's structure and ground state.", "The crystal lies 32 meV per atom above another structure of this formula, a measured one (COD 1530332) in space group P-1."], "on_the_method": {"known_error": "In our tests on 35 oxides of early transition metals to which it gave over 4 eV, HSE06's gap was always wider than the measured one, mostly an edge of absorption, by 1.0 eV on average."}}, "run_times": {"this_property": ["HSE06 single point with band energies (11 atoms, 24 k-points, bands at 6 k-points): 8 s on 16 vCPUs (AMD EPYC).", "r²SCAN+SOC single point with band energies (11 atoms, 48 k-points, with a search for the band edges over many further k-points): 10 s on 16 vCPUs (Intel Xeon).", "Together these used 4.8 vCPU-minutes.", "Of these, the runs added for a study of the band edges with spin–orbit coupling (methods run: r²SCAN+SOC) used 2.7 vCPU-minutes.", "A calculation may also rest on runs that weren't added for it."]}}